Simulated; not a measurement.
{"material": "amorphous SiO₂/largely crystalline HfO₂ with an oxide layer of Ta, at 3.6×10¹⁴ cations/cm²", "family": "thinner and thicker dipole layers between amorphous silica and largely crystalline hafnia", "design": {"dopant": "Ta", "codopant": null, "share": 50, "cations": 4}, "added_cations_1e14_per_cm2": {"Ta": 3.63}, "method": "Learned potentials made this structure. NEP89 quenched the two films, and PET-MAD relaxed them, and then, with every mass set to 25 u, melted the middle of the stack at 5000 K, held it at 3200 K for 4.5 ps, cooled it to 1400 K in 9 ps and then to 100 K, and relaxed it. r²SCAN at 500 eV (PAW, Γ point, dipole correction) then relaxed it for up to 12 steps, towards 0.12 eV/Å. Atoms tagged 0 stayed where the potentials put them, and those tagged 2 moved as one body. The undoped stacks' and crystalline oxides' values were calculated beforehand in the DFT code, with the same PAW files. A threshold shift is the vacuum step of a blank, which is the same stack with a layer of HfO₂, less this stack's. The blank's layer has as many cations as this one. What HSE06 adds to the blank is taken from a blank with eight. No cell was tested for whether bonds still join the silica to the hafnia.", "check_against_measurements": "At this dose the method failed its check. With La, Al and Y, mean shifts from the blank were 0.165 V off, where predicting no shift gives 0.166, though the three came out in the measured order. From the stack with no layer, which wasn't the check's zero, they were 0.05 V off. The measured values were interpolated or scaled from other doses, and the other elements and quantities are unchecked at this one. Measured with Ta alone, in other stacks: about +0.1 V from a cap of unknown dose (Sato et al., VLSI Symposium 2008).", "limits": "There is no silicon channel, gate metal or fixed charge, and the layer was put at the interface by hand. The potentials have no explicit long-range electrostatics. PET-MAD's energies favour large dipoles more than r²SCAN's do, so it probably exaggerates differences between layers. The slab's free faces can set its gap. The melt's height is fixed by an assumed volume for each oxide, which the added thickness mostly repeats.", "note": "This is one small glass. Its step scatters from glass to glass by 0.6 to 1.2 V, depending on the layer, so only the mean of many is a prediction. A state's shares are as the DFT code divides it among the atoms, and another division would give other shares.", "zero_of_the_shifts": "The blank only adds HfO₂ to HfO₂, which should shift nothing, yet its vacuum step lies 0.21 ± 0.05 V from that of the stack with no layer, for an unknown cause. So the zero of these shifts is unsure by about that much, and those from the blank were mostly more negative than the measured ones.", "threshold_shift_of_all_cells_V": {"mean": -0.264, "standard_error": 0.068, "cells": 128, "mean_from_the_stack_with_no_layer": -0.051}, "r2SCAN": {"vacuum_step_hafnia_less_silica_eV": -0.646, "slab_gap_eV": 3.243, "highest_filled_state_shares": {"O": 0.95, "Si": 0.0, "Hf": 0.05, "Ta": 0.0}, "lowest_empty_state_shares": {"O": 0.35, "Si": 0.02, "Hf": 0.01, "Ta": 0.62}, "threshold_shift_V": 0.321, "largest_force_left_eV_per_angstrom": 0.116, "dopants": {"Ta": {"effective_coordination_number": 4.52, "oxygen_bond_angstrom": 1.905, "share_of_its_oxygens_on_Si": 0.65, "share_of_its_oxygens_on_Hf": 0.29}}, "Si_O_Si_bridges": 41, "oxygens_on_one_Si": 14, "O_O_bonds": 0}, "structure_from_the_learned_potentials": {"cell_angstrom": [10.5, 10.5, 28.0], "elements": "O Si O O O O Si O O O Si O O O Si O O Si O Si O Si O O O Si O Si Si O Si Si O O O O Si O O O O O Si O O O O O Si Si Si Si O O O O O O O O Si O O Si Si Si O O Si O Si O Hf O O O Hf Hf Hf O O O Hf Hf O O O Hf Hf O O Hf O O O O Hf O O Hf Hf Hf O O O O O O Hf O Hf O O O O O Hf O Hf Hf O Hf O Hf O O O O O O Hf O Hf O O O O O Hf Hf O O O O O Ta O Ta O O O O O Ta Ta O O O", "tags": "10101111011001011011101010001011110111000010000100101010010000010110110022222221112212211212111112211222112221112121212121212121221122121211121111111111111111", "positions_angstrom": [[9.177, 2.45, 13.04], [9.276, 6.598, 8.742], [1.49, 8.964, 12.192], [2.996, 5.014, 5.024], [7.552, 2.401, 10.906], [5.865, 9.352, 12.946], [2.82, 6.815, 15.838], [8.379, 10.374, 12.865], [1.563, 6.036, 6.755], [8.723, 6.304, 10.206], [2.273, 10.396, 12.46], [9.256, 2.443, 7.309], [2.486, 1.594, 8.749], [4.992, 1.436, 9.982], [8.118, 1.306, 7.198], [6.861, 10.397, 10.729], [3.987, 5.576, 11.827], [5.619, 5.34, 8.296], [2.81, 0.491, 11.089], [3.54, 0.697, 9.685], [1.541, 2.757, 15.914], [3.418, 9.474, 7.278], [2.486, 4.174, 13.549], [8.483, 7.932, 8.223], [5.692, 1.268, 13.676], [4.455, 5.193, 5.727], [5.246, 6.572, 5.365], [1.819, 4.564, 6.092], [5.612, 2.874, 13.867], [4.248, 5.209, 7.385], [5.03, 10.285, 13.974], [0.54, 3.41, 10.224], [1.51, 6.219, 12.324], [9.723, 4.132, 10.975], [0.328, 7.123, 8.688], [6.915, 5.746, 12.057], [7.178, 9.594, 12.064], [1.902, 3.964, 10.943], [0.644, 3.569, 8.596], [4.739, 2.2, 7.442], [10.146, 8.079, 6.314], [4.772, 8.794, 6.703], [8.211, 6.712, 11.675], [6.522, 4.073, 7.776], [7.016, 1.912, 6.164], [3.622, 9.763, 8.881], [6.17, 6.789, 7.823], [4.485, 3.02, 15.042], [5.922, 2.996, 6.685], [5.887, 7.631, 6.45], [6.633, 1.315, 10.049], [8.675, 8.676, 6.798], [3.457, 10.284, 13.524], [8.685, 10.321, 6.846], [10.359, 1.923, 10.642], [0.257, 4.085, 5.989], [2.465, 3.141, 6.613], [7.629, 8.183, 11.52], [2.119, 8.528, 7.132], [7.323, 1.287, 8.613], [10.026, 3.853, 7.442], [3.101, 0.407, 6.546], [5.366, 3.873, 5.425], [5.513, 5.024, 11.55], [0.922, 7.451, 7.194], [9.076, 2.683, 11.42], [5.423, 3.617, 12.415], [9.201, 5.213, 7.843], [2.504, 4.951, 12.125], [5.55, 5.104, 9.905], [3.167, 1.871, 7.293], [7.318, 8.254, 5.96], [9.519, 2.323, 21.446], [8.164, 9.326, 22.906], [2.913, 5.822, 22.916], [8.164, 5.822, 22.908], [9.532, 5.821, 21.439], [6.862, 4.07, 22.545], [9.531, 9.324, 21.438], [9.224, 5.717, 19.162], [3.914, 0.671, 17.372], [6.727, 9.375, 18.941], [1.617, 7.572, 22.546], [6.869, 7.573, 22.537], [1.451, 5.96, 19.104], [8.105, 0.586, 20.956], [5.714, 2.325, 22.974], [0.023, 2.097, 17.469], [7.735, 7.567, 18.805], [2.855, 4.065, 20.965], [1.168, 0.366, 17.295], [1.609, 0.574, 22.553], [6.196, 4.095, 17.302], [4.004, 9.269, 19.189], [6.724, 5.784, 19.025], [2.075, 7.596, 14.622], [5.271, 9.512, 17.413], [0.461, 2.323, 22.976], [5.384, 4.07, 21.161], [5.155, 2.345, 17.719], [2.304, 4.028, 18.95], [4.279, 5.823, 21.444], [0.136, 4.07, 21.163], [5.724, 5.828, 22.966], [9.168, 0.422, 17.432], [3.6, 7.636, 17.053], [2.868, 7.575, 20.962], [5.383, 0.577, 21.162], [4.267, 2.324, 21.453], [1.435, 2.183, 19.045], [2.576, 0.52, 18.84], [3.994, 5.914, 19.204], [5.725, 9.321, 22.967], [6.403, 0.755, 17.294], [5.394, 7.574, 21.15], [9.229, 2.335, 19.243], [6.862, 0.576, 22.545], [6.647, 2.387, 19.16], [4.279, 9.324, 21.445], [10.429, 9.311, 17.804], [2.905, 2.326, 22.934], [2.576, 7.671, 18.891], [8.106, 4.064, 20.957], [7.815, 4.017, 18.774], [0.472, 5.826, 22.97], [1.408, 9.312, 19.266], [2.913, 9.326, 22.918], [3.955, 2.352, 19.353], [0.135, 0.577, 21.162], [2.854, 0.586, 20.967], [5.183, 5.836, 17.563], [6.19, 7.565, 17.322], [1.611, 4.07, 22.552], [8.156, 2.325, 22.925], [9.147, 7.601, 17.351], [0.146, 7.573, 21.153], [4.08, 5.791, 15.526], [8.119, 7.575, 20.952], [7.798, 0.63, 18.854], [0.069, 6.004, 17.593], [9.204, 9.277, 19.383], [0.471, 9.32, 22.969], [0.531, 4.066, 17.857], [10.349, 9.223, 14.344], [9.477, 6.956, 12.715], [2.799, 3.951, 15.428], [1.154, 7.728, 17.295], [9.914, 0.456, 13.814], [3.572, 3.928, 17.354], [6.986, 3.503, 14.485], [1.737, 5.576, 16.129], [5.177, 9.658, 15.418], [9.758, 1.603, 15.29], [8.801, 3.394, 14.962], [0.714, 7.646, 13.263], [8.723, 3.375, 16.886], [9.638, 4.938, 14.849], [1.073, 0.841, 13.041]]}, "structure_after_r2SCAN": {"cell_angstrom": [10.5, 10.5, 28.0], "elements": "O Si O O O O Si O O O Si O O O Si O O Si O Si O Si O O O Si O Si Si O Si Si O O O O Si O O O O O Si O O O O O Si Si Si Si O O O O O O O O Si O O Si Si Si O O Si O Si O Hf O O O Hf Hf Hf O O O Hf Hf O O O Hf Hf O O Hf O O O O Hf O O Hf Hf Hf O O O O O O Hf O Hf O O O O O Hf O Hf Hf O Hf O Hf O O O O O O Hf O Hf O O O O O Hf Hf O O O O O Ta O Ta O O O O O Ta Ta O O O", "tags": "10101111011001011011101010001011110111000010000100101010010000010110110022222221112212211212111112211222112221112121212121212121221122121211121111111111111111", "positions_angstrom": [[9.061, 2.354, 12.999], [9.276, 6.598, 8.742], [1.309, 8.846, 11.977], [2.996, 5.014, 5.024], [7.479, 2.304, 10.91], [5.536, 9.189, 12.661], [2.464, 6.412, 15.631], [8.098, 10.207, 12.823], [1.563, 6.036, 6.755], [8.655, 6.237, 10.162], [2.035, 10.282, 12.338], [9.256, 2.443, 7.309], [2.486, 1.594, 8.749], [4.958, 1.384, 10.0], [8.118, 1.306, 7.198], [6.826, 10.251, 10.587], [3.884, 5.448, 11.816], [5.619, 5.34, 8.296], [2.699, 0.456, 11.056], [3.498, 0.678, 9.696], [1.174, 2.306, 15.512], [3.418, 9.474, 7.278], [2.147, 4.086, 13.38], [8.483, 7.932, 8.223], [5.47, 0.996, 13.573], [4.455, 5.193, 5.727], [5.246, 6.572, 5.365], [1.819, 4.564, 6.092], [5.329, 2.605, 13.706], [4.248, 5.209, 7.385], [4.751, 10.018, 13.82], [0.479, 3.317, 10.194], [1.368, 6.14, 11.977], [9.682, 4.055, 10.972], [0.328, 7.123, 8.688], [6.814, 5.516, 12.015], [6.949, 9.423, 11.944], [1.886, 3.809, 10.828], [0.644, 3.569, 8.596], [4.739, 2.2, 7.442], [10.146, 8.079, 6.314], [4.772, 8.794, 6.703], [8.062, 6.533, 11.632], [6.522, 4.073, 7.776], [7.016, 1.912, 6.164], [3.622, 9.763, 8.881], [6.17, 6.789, 7.823], [4.111, 2.717, 14.762], [5.922, 2.996, 6.685], [5.887, 7.631, 6.45], [6.592, 1.226, 10.028], [8.675, 8.676, 6.798], [3.163, 10.122, 13.455], [8.685, 10.321, 6.846], [10.254, 1.844, 10.552], [0.257, 4.085, 5.989], [2.465, 3.141, 6.613], [7.448, 7.991, 11.508], [2.119, 8.528, 7.132], [7.323, 1.287, 8.613], [10.026, 3.853, 7.442], [3.101, 0.407, 6.546], [5.366, 3.873, 5.425], [5.381, 4.854, 11.508], [0.922, 7.451, 7.194], [9.009, 2.605, 11.384], [5.232, 3.39, 12.263], [9.201, 5.213, 7.843], [2.369, 4.858, 11.994], [5.454, 5.055, 9.877], [3.167, 1.871, 7.293], [7.318, 8.254, 5.96], [8.916, 1.82, 21.224], [7.562, 8.824, 22.684], [2.311, 5.32, 22.694], [7.561, 5.32, 22.686], [8.929, 5.319, 21.217], [6.26, 3.568, 22.323], [8.929, 8.822, 21.215], [8.647, 5.201, 18.84], [3.372, 0.171, 17.136], [6.139, 8.878, 18.722], [1.014, 7.07, 22.324], [6.266, 7.071, 22.315], [0.856, 5.469, 18.815], [7.503, 0.084, 20.734], [5.112, 1.822, 22.752], [-0.543, 1.614, 17.376], [7.181, 7.076, 18.575], [2.253, 3.563, 20.743], [0.608, -0.086, 17.093], [1.007, 0.072, 22.331], [5.673, 3.598, 17.131], [3.417, 8.796, 18.991], [6.137, 5.303, 18.882], [1.807, 7.266, 14.41], [4.724, 9.006, 17.2], [-0.141, 1.82, 22.753], [4.782, 3.568, 20.939], [4.624, 1.84, 17.546], [1.745, 3.593, 18.707], [3.677, 5.321, 21.221], [-0.467, 3.568, 20.941], [5.121, 5.326, 22.744], [8.599, -0.061, 17.212], [3.069, 7.293, 16.876], [2.265, 7.073, 20.74], [4.781, 0.074, 20.939], [3.665, 1.822, 21.23], [0.893, 1.724, 18.859], [2.03, 0.033, 18.616], [3.388, 5.406, 18.983], [5.122, 8.819, 22.745], [5.856, 0.274, 17.102], [4.792, 7.072, 20.927], [8.674, 1.834, 19.049], [6.26, 0.073, 22.322], [6.088, 1.883, 18.982], [3.676, 8.822, 21.223], [9.859, 8.831, 17.581], [2.303, 1.823, 22.712], [1.96, 7.183, 18.671], [7.504, 3.562, 20.735], [7.232, 3.55, 18.6], [-0.13, 5.324, 22.748], [0.818, 8.829, 19.041], [2.31, 8.824, 22.695], [3.388, 1.839, 19.128], [-0.467, 0.075, 20.94], [2.252, 0.084, 20.744], [4.662, 5.326, 17.407], [5.657, 7.054, 17.118], [1.008, 3.568, 22.33], [7.553, 1.822, 22.703], [8.567, 7.155, 17.108], [-0.456, 7.071, 20.931], [3.752, 5.436, 15.383], [7.516, 7.073, 20.73], [7.225, 0.123, 18.638], [-0.526, 5.523, 17.202], [8.611, 8.778, 19.153], [-0.131, 8.818, 22.746], [0.045, 3.572, 17.509], [10.181, 9.017, 14.152], [9.31, 6.701, 12.69], [2.396, 3.561, 15.215], [0.569, 7.262, 17.038], [9.667, 0.245, 13.719], [3.08, 3.467, 17.138], [6.686, 3.258, 14.349], [1.372, 5.195, 15.903], [4.878, 9.236, 15.187], [9.318, 1.31, 15.208], [8.455, 3.141, 14.918], [0.555, 7.481, 13.027], [8.142, 2.867, 16.753], [9.204, 4.758, 15.23], [0.79, 0.683, 12.874]]}, "run_times": ["melt and quench of 2 cells with the learned potential PET-MAD, 64 runs (158 atoms): 1,997 to 5,531 s each on 4 vCPUs (AMD EPYC, Intel Xeon).", "r²SCAN relaxation, 128 runs (158 atoms): 118 to 1,079 s each on 16 vCPUs (AMD EPYC, Intel Xeon).", "HSE06 single point, 4 runs (158 atoms): 459 to 984 s each on 16 vCPUs (AMD EPYC, Intel Xeon)."]}